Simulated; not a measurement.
{"formula": "La2IrPtZn", "space_group": "P4/nmm", "property": "relaxed structure and formation energy", "method": {"name": "r²SCAN", "program": "our DFT code", "known_error": "On alloys and other crystals with few anions or none in our tests, it missed measured formation enthalpies by 0.05 eV per atom and volumes by 1.5% on average. Its competing phases and elements may have used any of our builds. Put on one zero, their energies agreed within 0.13 meV per atom in nine of ten, but about one magnetic run in fifty ended in another state."}, "notes": ["A learned potential took the relaxation's first steps, and DFT finished it. No distortion of lower symmetry was looked for, except any that an order of spins or orbitals brings, so the crystal may be unstable against one.", "The values with spin–orbit coupling rest on a further run, with no atom moved. All the others leave it out. In our tests on six compounds, our DFT code and VASP differed by 0.01 eV per atom on average in the coupling's effect on the formation energy.", "The hull is built from a list of measured and predicted phases of these elements, in the same method. Most of those were relaxed by a learned potential and then loosely by DFT, which in a few left the potential's cell as it was.", "In our tests the cohesive energies of 22 transition metals missed by 0.4 eV per atom on average, and a compound carries its elements' errors in proportion.", "The states at the Fermi level are averaged over about 0.1 eV.", "A label such as La1 counts that element's sites, in the structure's order.", "The formation energy is relative to double hcp La, fcc Ir, fcc Pt and hcp Zn.", "Our list of phases has no other structure of this formula, so none was compared."], "structure": {"origin_choice": 2, "cell": {"a": 4.181, "c": 13.645}, "sites": [["La", "2c", 0.25, 0.25, 0.1898], ["La", "2c", 0.25, 0.25, 0.6091], ["Ir", "2c", 0.25, 0.25, 0.3885], ["Pt", "2c", 0.25, 0.25, 0.8823], ["Zn", "2a", 0.75, 0.25, 0]], "relaxed_in": "r²SCAN", "before_relaxation": {"source": "a calculated one from the Alexandria database", "space_group": "P4/nmm", "origin_choice": 2, "cell": {"a": 4.198, "c": 13.689}, "sites": [["La", "2c", 0.25, 0.25, 0.1893], ["La", "2c", 0.25, 0.25, 0.6086], ["Ir", "2c", 0.25, 0.25, 0.389], ["Pt", "2c", 0.25, 0.25, 0.8786], ["Zn", "2a", 0.75, 0.25, 0]]}}, "values": {"formation_energy_eV_per_atom": -0.849, "energy_above_hull_meV_per_atom": 68, "cohesive_energy_eV_per_atom": 5.28, "band_gap_eV": 0.0, "states_at_fermi_level_per_eV_per_atom": 0.44, "unenhanced_sommerfeld_coefficient_mJ_per_K2_per_mol_of_atoms": 1.04, "density_g_per_cm3": 10.17, "volume_Å3_per_atom": 23.85, "magnetic_order": "none", "formation_energy_with_spin_orbit_eV_per_atom": -0.811, "band_gap_with_spin_orbit_eV": 0.0, "states_at_fermi_level_with_spin_orbit_per_eV_per_atom": 0.43, "dimensions_of_bonding": 3, "is_polar": false, "nearest_neighbours_Å": {"Pt–Zn": 2.64, "La–Ir": 2.71}, "neighbours": {"La1": "1 Ir at 2.71 Å, 4 Pt at 3.12 Å, 4 Zn at 3.33 Å and 4 La at 4.03 Å", "La2": "5 Ir (4 at 2.96 and 1 at 3.01 Å), 1 Pt at 3.73 Å and 4 La at 4.03 Å", "Ir": "6 La (1 at 2.71, 4 at 2.96 and 1 at 3.01 Å) [octahedron, uneven bonds]", "Pt": "4 Zn at 2.64 Å and 5 La (4 at 3.12 and 1 at 3.73 Å)", "Zn": "4 Pt at 2.64 Å, 4 Zn at 2.96 Å and 4 La at 3.33 Å [distorted cuboctahedron]"}, "lowest_mixture_of_other_formulas": [{"formula": "LaIrZn", "space_group": "Pnma", "share_of_atoms": 0.6, "formation_energy_eV_per_atom": -0.681, "structure_is_by_analogy": true}, {"formula": "LaPt", "space_group": "Cmcm", "share_of_atoms": 0.4, "formation_energy_eV_per_atom": -1.273, "structure_is_from": "the Materials Project"}], "energy_above_that_mixture_meV_per_atom": 68}, "notes_on_the_results": {"notes": ["No lower state came from starting with parallel spins."]}, "run_times": {"relaxation_and_ground_state": ["The learned potential PET-MAD, first guess at the structure, which DFT may not use (10 atoms): 10 s on 4 vCPUs (AMD EPYC).", "Our DFT code, r²SCAN single point, 5 runs (10 atoms): from 9 s (36 k-points, spin-polarised) to 23 s (392 k-points) on 4 vCPUs (AMD EPYC), summing to 80 s.", "Our DFT code, r²SCAN relaxation (10 atoms, 243 k-points, 5 steps): 9 s on 16 vCPUs (AMD EPYC).", "Our DFT code, r²SCAN single point with band energies (10 atoms, 196 k-points, bands at 111 k-points): 10 s on 16 vCPUs (AMD EPYC).", "Our DFT code, r²SCAN single point with density of states (10 atoms, 147 k-points, 1,176-point k-mesh for the density of states): 9 s on 16 vCPUs (AMD EPYC).", "Our DFT code, r²SCAN+SOC single point with density of states (10 atoms, 147 k-points, 1,176-point k-mesh for the density of states): 46 s on 16 vCPUs (AMD EPYC).", "Together these used 26 vCPU-minutes."]}}